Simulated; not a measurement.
{"material": "amorphous Ta₅₁Zr₄₉ oxide", "family": "amorphous high-κ oxides", "design": {"base": "Zr", "second": "Ta", "second_percent": 51, "third": null, "third_percent": 0, "fourth": null, "fourth_percent": 0, "nitrogen": 0}, "nominal_atomic_percent": {"O": 69.28, "Ta": 15.67, "Zr": 15.05}, "method": "One cell of this glass, which learned potentials quenched from the melt and DFT then relaxed. One cell's values scatter about the glass's. Springs kept the hot anions from pairing. So fast a quench leaves more disorder than a real glass has, and the composition may really crystallise or unmix. VASP then calculated the cells in r²SCAN+rVV10 at one k-point, without spin. A cell counts as relaxed if no force is over 0.15 eV/Å. A learned potential proposes how the ions follow a strain or a field, and directions in which it slides are pinned. That can leave one cell's modulus a fifth too high. The moduli are Voigt's averages, an upper bound. Neighbours are counted within 1.32 times the cation's usual distance to its three nearest anions, and their means are over the cations. The mean bond length averages each kind of bond's median. The formation energy is from the elements' crystals and molecules, whose runs had their own cutoff and k-meshes, with no correction. The electrons' responses are plain r²SCAN's. The spectrum is of independent electrons on a finer mesh, with the empty bands raised by HSE06's shift. Tauc's line is fitted where α is 30,000 to 200,000 per cm, and no gap is given where it ends well below the cells' lowest transitions. The index is at 633 nm, from ε∞ in a finite field, with that spectrum's dispersion.", "check_against_measurements": {"summary": "Against measurements on dense films and bulk glasses of oxides and oxynitrides, this method's mean error, and its root-mean-square error in a change, were: density 1% low and 5% (45 cases); Young's modulus 18% low and 21% (29 cases); index 1% high and 3% (34 cases); dielectric constant κ 3% low and 37% (76 cases); Tauc gap 13% low and 23% (31 cases, and 1 with no value). Over amorphous materials of all sorts, they were 1% high and 2% for 50 bond lengths, and 1% high and 13% for 53 coordination numbers. No formation energy or thermal conductivity was compared.", "properties": {"density": {"bar": "met", "least_change_taken_as_resolved": "12%"}, "Young's modulus": {"bar": "missed, with an error in a change of 21% (23% among films), against a bar of 11% and 64% for predicting no change", "least_change_taken_as_resolved": "26%"}, "refractive index": {"bar": "missed, with an error in a change of 4.1% among films, against a bar of 3.5% and 19% for predicting no change", "least_change_taken_as_resolved": "7%"}, "dielectric constant κ": {"bar": "missed, with an error in a change of 37% (45% among films), against a bar of 15% and 90% for predicting no change", "least_change_taken_as_resolved": "57%"}, "Tauc gap": {"bar": "missed, with an error in a change of 23%, against a bar of 9% and 39% for predicting no change", "least_change_taken_as_resolved": "26%"}, "mean bond length": {"bar": "missed, with an error in a change of 2.7% among films, against a bar of 2% and 22% for predicting no change", "least_change_taken_as_resolved": "4%"}, "mean coordination number": {"bar": "missed, with an error in a change of 13% (15% among films), against a bar of 10% and 69% for predicting no change", "least_change_taken_as_resolved": "17%"}}}, "known_limit": "In the comparison with measurements, five of nine films with much La or Zr had a calculated κ of 1.6 to 1.8 times the measured one, though two of LaLuO₃ had a third too little. So a rise in κ that comes from adding either may not be real.", "atoms_in_the_cell": {"O": 72, "Ta": 16, "Zr": 16}, "density_g_per_cm3": 6.925, "youngs_modulus_gpa": 115.681, "mean_coordination": 6.281, "mean_bond_length_angstrom": 2.071, "formation_energy_ev_per_atom": -3.34, "static_dielectric_constant": 19.666, "refractive_index": 2.175, "tauc_gap_ev": 4.817, "bulk_modulus_gpa": 97.12, "shear_modulus_gpa": 44.442, "electronic_dielectric_constant": 4.55, "hse06_gap_between_levels_at_gamma_ev": 4.622, "failures": [], "structure_from_the_learned_potential": {"cubic_cell_side_angstrom": 11.006, "positions_angstrom": {"O": [[5.711, 9.096, 2.834], [10.342, 4.028, 0.138], [9.502, 5.024, 3.097], [7.232, 10.84, 7.179], [7.792, 10.832, 1.882], [4.18, 10.412, 7.458], [1.49, 5.792, 1.913], [3.497, 3.798, 3.392], [4.074, 2.416, 5.985], [5.081, 4.783, 6.087], [5.277, 3.688, 8.873], [3.054, 6.276, 9.293], [4.153, 10.0, 0.833], [1.211, 9.858, 1.48], [6.104, 4.117, 2.868], [10.563, 10.035, 3.76], [5.783, 2.811, 0.263], [10.236, 7.461, 5.009], [0.692, 1.716, 10.184], [1.694, 8.628, 10.27], [4.068, 4.66, 0.873], [1.853, 1.695, 7.422], [2.221, 11.002, 9.702], [8.181, 0.303, 4.38], [5.787, 5.872, 8.469], [8.197, 8.107, 3.086], [6.118, 0.087, 10.077], [1.717, 2.873, 4.894], [0.588, 3.555, 2.373], [7.384, 3.225, 5.599], [5.032, 8.573, 9.881], [2.084, 4.413, 6.828], [8.332, 6.729, 9.374], [7.68, 6.101, 4.831], [10.83, 3.996, 8.641], [8.756, 8.178, 6.848], [8.388, 4.011, 9.552], [2.065, 7.542, 6.896], [9.68, 10.545, 6.415], [7.927, 1.634, 10.341], [9.75, 9.105, 0.328], [5.215, 6.691, 2.704], [0.286, 6.427, 10.499], [10.957, 9.015, 8.635], [0.582, 0.997, 2.772], [4.602, 8.17, 5.362], [10.041, 2.106, 5.18], [9.736, 2.054, 7.685], [7.166, 8.356, 0.462], [2.875, 3.68, 9.726], [9.683, 0.07, 9.348], [7.856, 9.24, 9.258], [5.102, 10.958, 5.15], [2.071, 8.305, 3.339], [5.624, 6.387, 10.809], [6.15, 8.203, 7.593], [8.924, 5.989, 0.681], [3.098, 2.179, 1.542], [8.5, 2.581, 2.687], [5.457, 1.423, 2.743], [8.003, 5.281, 7.213], [10.603, 7.267, 2.038], [6.937, 2.362, 7.831], [2.07, 9.787, 5.328], [7.004, 9.172, 5.087], [9.923, 0.645, 0.708], [3.306, 7.289, 1.086], [10.482, 6.407, 7.929], [10.35, 4.743, 5.766], [2.716, 0.617, 3.846], [4.218, 1.414, 9.355], [2.964, 6.029, 4.603]], "Ta": [[9.704, 5.342, 9.613], [1.408, 10.206, 3.403], [9.29, 9.591, 8.032], [5.824, 9.756, 6.642], [6.164, 1.982, 9.6], [2.758, 7.899, 5.244], [8.847, 7.761, 1.327], [9.431, 6.264, 6.248], [1.869, 2.402, 2.977], [6.596, 7.44, 9.353], [6.451, 4.264, 7.292], [10.638, 5.159, 1.673], [2.332, 1.985, 9.228], [4.895, 2.979, 1.903], [4.336, 5.132, 9.923], [3.291, 4.108, 5.523]], "Zr": [[6.355, 7.461, 4.129], [9.768, 2.39, 9.76], [0.224, 3.117, 6.569], [9.136, 9.153, 4.936], [8.445, 1.481, 6.246], [3.413, 5.753, 2.485], [1.362, 7.779, 1.069], [9.462, 0.939, 2.725], [7.844, 4.089, 3.815], [1.247, 7.258, 8.81], [0.39, 10.492, 10.514], [6.387, 10.833, 3.45], [4.147, 10.349, 9.937], [8.122, 10.619, 10.88], [3.303, 0.613, 5.912], [5.097, 8.233, 1.052]]}}, "structure_relaxed_by_dft": {"cubic_cell_side_angstrom": 10.971, "positions_angstrom": {"O": [[5.681, 9.06, 2.838], [10.292, 4.006, 0.119], [9.478, 5.047, 3.067], [7.227, 10.775, 7.194], [7.775, 10.77, 1.892], [4.164, 10.359, 7.468], [1.492, 5.787, 1.946], [3.52, 3.769, 3.378], [4.064, 2.409, 5.981], [5.09, 4.796, 6.038], [5.21, 3.633, 8.779], [3.094, 6.256, 9.254], [4.061, 9.938, 0.853], [1.182, 9.834, 1.456], [6.103, 4.129, 2.844], [10.535, 10.02, 3.75], [5.759, 2.84, 0.211], [10.258, 7.45, 4.985], [0.676, 1.711, 10.208], [1.773, 8.599, 10.223], [4.063, 4.644, 0.884], [1.822, 1.692, 7.38], [2.143, 10.964, 9.582], [8.154, 0.301, 4.38], [5.816, 5.802, 8.483], [8.179, 8.09, 3.099], [6.036, 0.065, 10.081], [1.7, 2.956, 4.864], [0.566, 3.538, 2.329], [7.373, 3.22, 5.571], [5.011, 8.544, 9.856], [2.111, 4.415, 6.861], [8.337, 6.727, 9.331], [7.693, 6.102, 4.828], [10.835, 3.962, 8.61], [8.737, 8.142, 6.813], [8.356, 4.003, 9.488], [2.044, 7.524, 6.879], [9.67, 10.508, 6.408], [7.858, 1.616, 10.265], [9.706, 9.111, 0.325], [5.212, 6.662, 2.708], [0.324, 6.391, 10.491], [10.912, 8.945, 8.649], [0.596, 0.996, 2.725], [4.576, 8.149, 5.364], [10.026, 2.082, 5.157], [9.686, 2.052, 7.671], [7.145, 8.325, 0.46], [2.86, 3.682, 9.72], [9.635, 0.071, 9.311], [7.806, 9.207, 9.236], [5.075, 10.913, 5.159], [2.097, 8.3, 3.306], [5.626, 6.363, 10.793], [6.128, 8.131, 7.564], [8.912, 5.987, 0.65], [3.095, 2.177, 1.514], [8.468, 2.577, 2.68], [5.453, 1.412, 2.706], [8.011, 5.25, 7.181], [10.584, 7.27, 2.019], [6.891, 2.322, 7.774], [2.055, 9.767, 5.3], [6.979, 9.15, 5.083], [9.845, 0.704, 0.687], [3.312, 7.222, 1.068], [10.473, 6.369, 7.903], [10.338, 4.721, 5.717], [2.694, 0.669, 3.866], [4.142, 1.388, 9.352], [2.939, 6.0, 4.604]], "Ta": [[9.681, 5.331, 9.568], [1.408, 10.204, 3.382], [9.264, 9.555, 8.023], [5.804, 9.709, 6.643], [6.092, 1.942, 9.535], [2.731, 7.877, 5.219], [8.832, 7.754, 1.335], [9.421, 6.242, 6.213], [1.876, 2.416, 2.958], [6.585, 7.423, 9.339], [6.442, 4.235, 7.253], [10.622, 5.154, 1.643], [2.278, 2.004, 9.204], [4.9, 2.982, 1.877], [4.35, 5.089, 9.891], [3.284, 4.112, 5.522]], "Zr": [[6.323, 7.436, 4.145], [9.715, 2.379, 9.757], [0.224, 3.105, 6.558], [9.118, 9.115, 4.923], [8.42, 1.466, 6.229], [3.416, 5.728, 2.493], [1.392, 7.764, 1.066], [9.443, 0.945, 2.72], [7.839, 4.096, 3.795], [1.279, 7.22, 8.787], [0.364, 10.472, 10.494], [6.36, 10.798, 3.451], [4.045, 10.276, 9.915], [8.05, 10.592, 10.848], [3.282, 0.61, 5.931], [5.083, 8.2, 1.055]]}}, "run_times": ["melt and quench on the learned potential PET-MAD-S 1.6 (with VASP's single points, to correct its pressure), 6 runs (101 to 104 atoms): 6,889 to 23,918 s each on 4 vCPUs (AMD EPYC).", "r²SCAN+rVV10 relaxation in VASP, 6 runs (101 to 104 atoms): 391 to 1,819 s each on 16 vCPUs (AMD EPYC, Intel Xeon).", "r²SCAN response to a field in VASP, 4 runs (101 to 104 atoms): 2,574 to 5,003 s each on 16 vCPUs (AMD EPYC).", "r²SCAN+rVV10 force constants in VASP, 4 runs (101 to 104 atoms): 647 to 906 s each on 16 vCPUs (AMD EPYC).", "r²SCAN+rVV10 elastic constants in VASP, 6 runs (101 to 104 atoms): 787 to 1,692 s each on 16 vCPUs (AMD EPYC, Intel Xeon).", "HSE06 levels in VASP, 4 runs (101 to 104 atoms): 177 to 299 s each on 16 vCPUs (AMD EPYC, Intel Xeon).", "r²SCAN optical spectrum in VASP, 4 runs (101 to 104 atoms): 680 to 1,170 s each on 16 vCPUs (AMD EPYC)."]}